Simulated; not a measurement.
{"formula": "MnZn2H5", "space_group": "Imm2", "property": "spin–orbit splittings at the band edges", "method": {"name": "r²SCAN with spin–orbit coupling", "program": "dft", "known_error": "In our tests on 11 semiconductors with no atom heavier than tellurium, r²SCAN's split-off energies were typically 5% under the measured ones (in Carrier and Wei, arXiv:cond-mat/0403409), while its gaps are usually too narrow, and its spin splittings have had only one test against measurement (Sakano et al., arXiv:1205.3005)."}, "notes": ["The bands, and so the gap, were made self-consistent with spin–orbit coupling, with no atom moved.", "Coordinates of k are in the reciprocal axes of the conventional cell."], "structure": {"cell": {"a": 3.193, "b": 6.461, "c": 6.147}, "sites": [["Mn", "2a", 0, 0, 0], ["Zn", "4d", 0, 0.2821, 0.2857], ["H", "2a", 0, 0, 0.2684], ["H", "2a", 0, 0, 0.7358], ["H", "2b", 0, 0.5, 0.5861], ["H", "4d", 0, 0.254, 0.9865]], "relaxed_in": "r²SCAN", "starting_structure": "a calculated one from the Alexandria database"}, "values": {"r²SCAN_gap_without_the_coupling_eV": 0.94, "r²SCAN_gap_with_the_coupling_eV": 0.94, "valence_top_at": "zone-boundary point k = (0, 1, 0)", "conduction_bottom_at": "zone-boundary point k = (0, 1, 0)", "valence_spin_splitting_meV": 0, "valence_spin_splitting_coefficient_α_eV_Å": "under 0.05", "conduction_spin_splitting_meV": 0, "conduction_spin_splitting_coefficient_α_eV_Å": "under 0.05"}, "ground_state": {"method": "r²SCAN", "program": "dft", "energy_above_hull_meV_per_atom": 52, "magnetic_order": "none"}, "notes_on_the_results": {"notes": ["Without the coupling, neither edge is a threefold level that lies clear of the other bands, so no split-off energy is given.", "Spins at the valence edge: the band's two branches lie within 1 meV of each other. Near the zone-boundary point k = (0, 1, 0) they have no splitting that is linear in k, or one with a coefficient under 0.05 eV Å. The fit gives about 0.008, which is too small to be resolved here.", "Spins at the conduction edge: the band's two branches lie within 1 meV of each other. Near the zone-boundary point k = (0, 1, 0) they have no splitting that is linear in k, or one with a coefficient under 0.05 eV Å. The fit gives about 0.015, which is too small to be resolved here.", "The remaining notes are on the crystal's structure and ground state.", "At its size, the gap in r²SCAN is typically 20 to 40% too narrow, by our tests, and can be under half the real one."]}, "run_times": {"this_property": ["r²SCAN+SOC single point with band energies (8 atoms, 288 k-points, with a search for the band edges over many further k-points): 10 s on 16 vCPUs (Intel Xeon)."]}}